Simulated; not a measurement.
{"formula": "Sr3Ta2MoO9", "space_group": "P-3m1", "property": "band gap", "method": {"name": "HSE06, without phonons or spin–orbit coupling", "program": "dft", "known_error": "In our tests HSE06 and r²SCAN disagreed on which magnets are half-metals, as on Co₂MnSi and Co₂FeSi, and we have no test of one spin's gap against measurement."}, "notes": ["HSE06 exaggerates a metal's splitting of the spins, and can make a half-metal of one that really has no such gap, or no moments.", "The calculation keeps the crystal's symmetry, so it could miss a gap that needs orbitals or charges to order, or atoms to pair.", "Spin–orbit coupling, which is left out, can open a gap in a partly filled 4d or 5d shell.", "An atomic sphere holds only a third to three quarters of a 4d or 5d ion's spin.", "The remaining notes are on the crystal's structure and ground state.", "r²SCAN+U can choose the wrong magnetic order, or give one to a crystal that really has none."], "caution": "The crystal's structure or ground state is in some doubt; see the notes after the results.", "values": {"band_gap_eV": 0.0, "gap_of_one_spin_eV": 2.04, "sizes_of_the_largest_moments_within_atomic_spheres_μB": {"Mo": 1.41, "Ta": 0.1}}, "structure": {"cell": {"a": 5.712, "c": 7.02}, "sites": [["Sr", "1a", 0, 0, 0], ["Sr", "2d", "1/3", "2/3", 0.3404], ["Ta", "2d", "1/3", "2/3", 0.8318], ["Mo", "1b", 0, 0, 0.5], ["O", "3e", 0.5, 0, 0], ["O", "6i", 0.1702, 0.8298, 0.6741]], "relaxed_in": "r²SCAN+U (U = 2.7 eV on Mo)", "starting_structure": "a calculated one from the Alexandria database"}, "ground_state": {"method": "r²SCAN+U", "program": "dft", "energy_above_hull_meV_per_atom": 84, "band_gap_eV": 0.0, "band_gap_with_spin_orbit_eV": 0.0, "magnetic_order": "ferromagnetic"}, "notes_on_the_results": {"notes": ["It is a half-metal in HSE06: the majority spin has a gap of 2.04 eV, with the Fermi level about 1.6 eV above the gap's lower edge.", "In r²SCAN+U it is a half-metal too.", "The remaining notes are on the crystal's structure and ground state.", "The lowest calculated mixture of competing phases rests on the fitted energy of Mo, with which that metal's compounds are usually off by 0.1 eV for each of its atoms, and seldom by over 0.3. Alloys and other metal-rich compounds of Mo are left out in r²SCAN+U, and one of them might lower the mixture.", "The Mo ions lie on a symmetry axis and, by a rough count from the net moment, may have their d level partly filled, and no run started from a Jahn–Teller distortion that alternates from ion to ion. So r²SCAN+U could have missed a gap that needs such a distortion, or an order of the orbitals or charges.", "The ground state's Fermi level lies about 0.9 eV above a gap of about 1.1 eV, with 1 electron between them for every 15 atoms.", "The crystal comes out as a metal with its U, which suits insulators: a U favours moments, and an order of charges or orbitals that would open a gap can be missed."]}, "run_times": {"this_property": ["HSE06 single point with band energies, with its SCF unconverged (15 atoms, 100 k-points, bands at 6 k-points, spin-polarised): 57 s on 16 vCPUs (AMD EPYC).", "HSE06 single point with band energies, 2 runs (15 atoms, 100 k-points, bands at 6 k-points, spin-polarised): 3.8 to 4.7 min each on 16 vCPUs (AMD EPYC).", "PBEsol+U single point, 2 runs (15 atoms, 18 k-points, spin-polarised): 7 to 8 s each on 4 vCPUs (AMD EPYC).", "PBEsol+U search for the lowest filling of the orbitals (15 atoms, 18 k-points, spin-polarised, light settings): 29 s on 4 vCPUs (AMD EPYC).", "Together these used 2.6 vCPU-hours."]}}